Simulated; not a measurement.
{"formula": "RhIrPd2", "space_group": "R3m", "property": "Bader charges", "method": {"name": "r²SCAN, with Bader's analysis of the density", "program": "our DFT code", "known_error": "In our tests on over 100 crystals, our DFT code's and VASP's mean charges of an element differed by 0.01 e in the median, and by about 0.3 e at most, in perchlorates, where our DFT code's match a calculation with all the electrons."}, "notes": ["Sites are numbered by element in the order of the structure's list, and are given only where an element's atoms differ by 0.05 e or more.", "A Bader charge is not an oxidation state: in a salt it's usually smaller, and in an alloy it also counts how the atoms share the space.", "Our own script averages the atoms' charges, and gives any maximum of the density on a bond between two like atoms of a non-metal or metalloid to those atoms.", "Electrons between the atoms, as in an electride, count as an atom's unless the density has a maximum there.", "The values leave out spin–orbit coupling."], "values": {"mean_charges_e": {"Rh": 0.08, "Ir": -0.04, "Pd": -0.02}, "charges_of_unlike_sites_e": {"Pd1": -0.05, "Pd2": 0.01}, "mean_basin_volumes_Å3": {"Rh": 13.8, "Ir": 15.0, "Pd": 14.4}}, "structure": {"cell": {"a": 2.731, "c": 26.796}, "sites": [["Rh", "3a", 0, 0, 0], ["Ir", "3a", 0, 0, 0.254], ["Pd", "3a", 0, 0, 0.4177], ["Pd", "3a", 0, 0, 0.8364]], "relaxed_in": "r²SCAN", "starting_structure": "a calculated one from the Alexandria database"}, "ground_state": {"method": "r²SCAN", "program": "our DFT code", "energy_above_hull_meV_per_atom": 76, "magnetic_order": "none"}, "run_times": {"this_property": ["Our DFT code, r²SCAN single point with Bader charges (4 atoms, 3,456 k-points): 78 s on 4 vCPUs (Intel Xeon)."]}}